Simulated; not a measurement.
{"formula": "In4(P2S6)3", "space_group": "P2_1/c", "property": "band gap", "method": {"name": "HSE06, without phonons or spin–orbit coupling, but for the values that name the coupling", "program": "dft", "known_error": "In our tests on 150 semiconductors to which it gave 1 to 4 eV, HSE06 missed the measured gap by 0.3 eV on average, and was up to about 1 eV too narrow in ionic ones."}, "notes": ["Coordinates of k are in the reciprocal axes of the conventional cell."], "structure": {"cell": {"a": 6.854, "b": 10.537, "c": 18.248, "beta": 107.34}, "sites": [["In", "4e", 0.0004, 0.1497, 0.3242], ["In", "4e", 0.002, 0.179, 0.0107], ["P", "4e", 0.1691, 0.0085, 0.8533], ["P", "4e", 0.1711, 0.5129, 0.6861], ["P", "4e", 0.1704, 0.0035, 0.516], ["S", "4e", 0.2463, 0.5057, 0.584], ["S", "4e", 0.2469, 0.5107, 0.9184], ["S", "4e", 0.2465, 0.1739, 0.9158], ["S", "4e", 0.2538, 0.0183, 0.7571], ["S", "4e", 0.2517, 0.6579, 0.0818], ["S", "4e", 0.2587, 0.6523, 0.4136], ["S", "4e", 0.2581, 0.6734, 0.7459], ["S", "4e", 0.2601, 0.1487, 0.2448], ["S", "4e", 0.2606, 0.1554, 0.5851]], "relaxed_in": "r²SCAN+rVV10", "starting_structure": "a measured one from the Crystallography Open Database"}, "values": {"band_gap_eV": 2.54, "gap_type": "indirect", "valence_top_at": "zone-boundary point k = (0.5, 0, 0)", "conduction_bottom_at": "Γ", "least_direct_gap_eV": 2.62, "least_direct_gap_at": "Γ", "band_gap_with_spin_orbit_eV": 2.55}, "ground_state": {"method": "r²SCAN+rVV10", "program": "dft", "energy_above_hull_meV_per_atom": 0, "band_gap_eV": 1.93, "magnetic_order": "none"}, "notes_on_the_results": {"notes": ["The gap with spin–orbit coupling is HSE06's, plus the 0.01 eV that the coupling adds to the gap in r²SCAN on this structure."]}, "run_times": {"this_property": ["HSE06 single point with band energies (56 atoms, 4 k-points, bands at 7 k-points): 1.9 min on 32 vCPUs (AMD EPYC).", "r²SCAN single point, 2 runs (56 atoms): 13 s (12 k-points) and 22 s (36 k-points) on 16 vCPUs (AMD EPYC).", "r²SCAN single point with band energies, 2 runs (56 atoms, 12 k-points): 27 s (bands at 21 k-points) and 33 s (bands at 28 k-points) on 16 vCPUs (AMD EPYC).", "r²SCAN+SOC single point with band energies (56 atoms, 12 k-points, with a search for the band edges over many further k-points): 82 s on 16 vCPUs (AMD EPYC).", "Together these used 1.8 vCPU-hours.", "Of these, the runs added for a study of the band edges with spin–orbit coupling (methods run: r²SCAN, r²SCAN+SOC) used 47 vCPU-minutes.", "A calculation may also rest on runs that weren't added for it."]}}